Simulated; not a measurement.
{"material": "amorphous In₀.₇Ga₀.₃O₁.₅ on GaN", "family": "amorphous insulators on GaN and silicon carbide", "design": {"channel": "GaN", "host": "In", "guest": "Ga", "share": 0.3, "nitrogen": 0}, "what": "one cell of amorphous In₀.₇Ga₀.₃O₁.₅", "formula": "Ga15In35O75", "method": "Quenched from the melt with the learned potential PET-MAD, which also gave the vibrations, and relaxed with its cell in r²SCAN (our DFT code). The gap with vibrations is from one snapshot, so its difference from the gap at rest is noisy. A gap is at Γ. It passes over one filled level for every 20 anions, and up to as many empty ones that are spread over fewer than ten atoms. The optical permittivity is from r²SCAN in VASP.", "check_against_measurements": {"summary": "Barriers for holes were compared with 18 photoemission values from three groups, mostly of simple oxides on GaN. A change of insulator within one group's values was 0.63 eV off, against 1.03 eV for predicting no change, but among the metal oxides alone it was hardly better than predicting no change. Barriers for electrons failed the same check (1.6 eV off, no better than no change), and oxynitrides, the interface's own dipole and the other properties are unchecked.", "properties": {"barrier for holes": {"bar": "missed, with an error in a change of 0.63 eV, where 0.5 was allowed and predicting no change gives 1.03", "least_change_taken_as_resolved": "0.65 eV"}}, "failed": {"barrier for electrons": "an error in a change of 1.63 eV, against a bar of 0.50 and 1.60 for predicting no change"}}, "known_limit": "Against 12 measured cases on GaN and SiC, ten of this method's conduction edges were within about 0.8 eV, as often high as low. MgO's was about 3 eV too low, and that of an oxide of Al and Ti 1.5 eV too high. So a change in the barrier for electrons between insulators was no better than predicting none.", "caveats": ["By our own rule, a cell is partly crystallised if its cations' strongest Bragg peak is over half a perfect crystal's. Glassy ones have 0.15 to 0.4 of it, and some lie between.", "The hybrid's gaps of these glasses can miss those of real films by about 2 eV either way. Silica's is 9.9 eV against a measured 8.9 (Afanas'ev and Stesmans, 2000), and MgO's barriers on GaN are 2.3 eV for holes and 0.1 for electrons, against a measured 1.2 and 2.8 (Supardan and colleagues, 2019)."], "quench_ps": 13.8, "partly_crystallised": false, "density_g_cm3": 6.419, "optical_permittivity_zz": 4.335, "gap_ev": {"r2scan": 1.419, "hse06": 2.451, "dielectric_dependent_pbe0": 2.992, "dielectric_dependent_pbe0_with_vibrations": 2.774}, "cations": {"Ga": {"anions_around": 4.667, "median_bond_angstrom": 1.892}, "In": {"anions_around": 5.543, "median_bond_angstrom": 2.167}}, "largest_force_left_ev_angstrom": 0.028, "structure_from_learned_potential": {"lattice_angstrom": [[11.751, 0.0, 0.0], [0.0, 11.751, 0.0], [0.0, 0.0, 11.751]], "sites_fractional": [["In", 0.566, 0.5732, 0.0027], ["O", 0.2494, 0.381, 0.7482], ["O", 0.3822, 0.0763, 0.4196], ["O", 0.7973, 0.8705, 0.8928], ["O", 0.9666, 0.1177, 0.4445], ["O", 0.9656, 0.7083, 0.7567], ["O", 0.9385, 0.9835, 0.64], ["In", 0.4754, 0.3443, 0.5211], ["O", 0.4443, 0.0083, 0.0567], ["O", 0.9743, 0.4711, 0.9208], ["O", 0.9597, 0.2158, 0.8018], ["O", 0.6593, 0.2785, 0.1541], ["O", 0.0163, 0.9529, 0.9242], ["O", 0.5499, 0.8187, 0.174], ["In", 0.1352, 0.7992, 0.9345], ["O", 0.0549, 0.2764, 0.2076], ["In", 0.9203, 0.4703, 0.5897], ["In", 0.9861, 0.1663, 0.6356], ["In", 0.9346, 0.8795, 0.7819], ["In", 0.2165, 0.143, 0.4951], ["O", 0.079, 0.5192, 0.221], ["In", 0.5289, 0.827, 0.586], ["In", 0.6512, 0.7995, 0.8181], ["Ga", 0.7178, 0.4224, 0.1317], ["In", 0.8836, 0.266, 0.3962], ["In", 0.3245, 0.8962, 0.4261], ["In", 0.8453, 0.3472, 0.8617], ["O", 0.2062, 0.6475, 0.8453], ["O", 0.6677, 0.6934, 0.3621], ["Ga", 0.0632, 0.7637, 0.378], ["Ga", 0.7025, 0.2714, 0.6236], ["In", 0.7891, 0.1626, 0.1147], ["O", 0.6985, 0.8423, 0.6488], ["O", 0.8962, 0.2619, 0.0148], ["In", 0.1403, 0.4759, 0.847], ["In", 0.7694, 0.9741, 0.5566], ["Ga", 0.8017, 0.7758, 0.3477], ["O", 0.0803, 0.5011, 0.6616], ["O", 0.609, 0.2161, 0.4851], ["O", 0.6977, 0.0135, 0.0769], ["In", 0.6688, 0.5227, 0.4333], ["O", 0.5461, 0.1096, 0.2824], ["Ga", 0.3914, 0.1758, 0.2827], ["O", 0.1022, 0.275, 0.5544], ["In", 0.4642, 0.461, 0.2397], ["O", 0.931, 0.0478, 0.1223], ["Ga", 0.5251, 0.7224, 0.2927], ["O", 0.062, 0.7766, 0.5323], ["O", 0.7981, 0.8743, 0.2209], ["O", 0.5013, 0.2666, 0.7109], ["In", 0.8779, 0.8856, 0.0533], ["In", 0.3362, 0.6138, 0.4613], ["O", 0.2884, 0.4362, 0.2105], ["Ga", 0.5371, 0.072, 0.4621], ["Ga", 0.3189, 0.3591, 0.0506], ["O", 0.6324, 0.4263, 0.5838], ["O", 0.5419, 0.6883, 0.7071], ["O", 0.2313, 0.2078, 0.3259], ["O", 0.1589, 0.2051, 0.9964], ["In", 0.927, 0.0064, 0.3075], ["O", 0.2194, 0.7667, 0.0976], ["O", 0.3552, 0.1013, 0.7954], ["In", 0.8829, 0.6268, 0.8877], ["In", 0.5623, 0.095, 0.7452], ["O", 0.8647, 0.89, 0.4346], ["O", 0.3322, 0.2138, 0.1354], ["O", 0.6076, 0.1602, 0.9091], ["O", 0.8326, 0.5062, 0.7446], ["In", 0.2828, 0.9538, 0.737], ["Ga", 0.3487, 0.257, 0.7533], ["O", 0.4767, 0.3062, 0.3302], ["O", 0.8547, 0.2988, 0.5773], ["O", 0.456, 0.7059, 0.9531], ["O", 0.7854, 0.1455, 0.2975], ["O", 0.1662, 0.9699, 0.4509], ["In", 0.2291, 0.6112, 0.1929], ["O", 0.6328, 0.95, 0.4228], ["O", 0.2978, 0.6175, 0.6351], ["Ga", 0.1968, 0.3926, 0.598], ["O", 0.6943, 0.4264, 0.9737], ["In", 0.3088, 0.0958, 0.9771], ["O", 0.6964, 0.3294, 0.7732], ["O", 0.5531, 0.9409, 0.8489], ["In", 0.398, 0.835, 0.0661], ["O", 0.3447, 0.8549, 0.6048], ["O", 0.7247, 0.1149, 0.6577], ["O", 0.9345, 0.7, 0.3132], ["In", 0.1292, 0.6823, 0.6711], ["O", 0.1897, 0.445, 0.0129], ["In", 0.6351, 0.9603, 0.2381], ["O", 0.2059, 0.6966, 0.3569], ["O", 0.1838, 0.0293, 0.1176], ["Ga", 0.0843, 0.9293, 0.5824], ["O", 0.6211, 0.5391, 0.1789], ["O", 0.335, 0.8922, 0.2502], ["In", 0.6535, 0.5197, 0.7407], ["O", 0.28, 0.9068, 0.9164], ["O", 0.974, 0.7366, 0.0033], ["O", 0.8639, 0.4657, 0.1557], ["O", 0.4861, 0.5097, 0.4282], ["O", 0.7019, 0.6426, 0.8897], ["O", 0.504, 0.4967, 0.8359], ["O", 0.4074, 0.6333, 0.2377], ["O", 0.4523, 0.7604, 0.4328], ["In", 0.9176, 0.5294, 0.3091], ["Ga", 0.1707, 0.1778, 0.1656], ["O", 0.9914, 0.4063, 0.4114], ["In", 0.389, 0.6341, 0.7918], ["Ga", 0.5775, 0.0262, 0.9798], ["O", 0.1297, 0.8562, 0.7309], ["Ga", 0.6371, 0.245, 0.3127], ["O", 0.0557, 0.881, 0.2704], ["O", 0.4621, 0.4288, 0.058], ["O", 0.2423, 0.4596, 0.462], ["In", 0.0204, 0.4037, 0.0853], ["O", 0.8336, 0.5678, 0.4733], ["O", 0.5096, 0.0082, 0.6038], ["In", 0.1558, 0.3801, 0.3275], ["In", 0.5501, 0.3272, 0.9039], ["Ga", 0.1905, 0.8986, 0.1975], ["O", 0.1533, 0.0658, 0.6503], ["O", 0.3251, 0.2711, 0.5777], ["In", 0.01, 0.1275, 0.9532], ["O", 0.3734, 0.2766, 0.9192], ["O", 0.7328, 0.3737, 0.3497]]}, "structure_after_r2scan": {"lattice_angstrom": [[11.719, 0.171, 0.162], [0.171, 11.811, -0.16], [0.162, -0.16, 11.715]], "sites_fractional": [["In", 0.5633, 0.5751, 0.0037], ["O", 0.2528, 0.384, 0.7502], ["O", 0.3835, 0.0732, 0.4165], ["O", 0.7961, 0.8639, 0.888], ["O", 0.9697, 0.1211, 0.4413], ["O", 0.9624, 0.7068, 0.7499], ["O", 0.9373, 0.9847, 0.6383], ["In", 0.4718, 0.3465, 0.5191], ["O", 0.4476, 0.0053, 0.0572], ["O", 0.9745, 0.4742, 0.9259], ["O", 0.9585, 0.2164, 0.8022], ["O", 0.6582, 0.2851, 0.1577], ["O", 0.0106, 0.9558, 0.9216], ["O", 0.5531, 0.8086, 0.1684], ["In", 0.1366, 0.8044, 0.9356], ["O", 0.0548, 0.2809, 0.2108], ["In", 0.9246, 0.465, 0.5938], ["In", 0.98, 0.1662, 0.6328], ["In", 0.936, 0.8794, 0.7774], ["In", 0.2163, 0.1416, 0.4946], ["O", 0.0782, 0.5198, 0.2256], ["In", 0.5304, 0.8233, 0.5793], ["In", 0.6527, 0.7958, 0.8106], ["Ga", 0.7187, 0.4266, 0.1363], ["In", 0.8839, 0.2692, 0.3954], ["In", 0.3302, 0.8944, 0.4218], ["In", 0.8454, 0.3512, 0.8667], ["O", 0.2062, 0.6499, 0.8453], ["O", 0.6735, 0.6897, 0.3608], ["Ga", 0.0611, 0.7656, 0.3787], ["Ga", 0.6953, 0.2715, 0.6275], ["In", 0.7874, 0.1639, 0.1152], ["O", 0.6989, 0.8371, 0.6403], ["O", 0.8955, 0.265, 0.0189], ["In", 0.1414, 0.4825, 0.8512], ["In", 0.7662, 0.9731, 0.5576], ["Ga", 0.7992, 0.781, 0.3447], ["O", 0.0831, 0.5022, 0.6642], ["O", 0.6061, 0.2138, 0.4835], ["O", 0.7014, 0.0131, 0.0734], ["In", 0.6681, 0.5247, 0.4434], ["O", 0.5485, 0.1099, 0.2763], ["Ga", 0.393, 0.1745, 0.2802], ["O", 0.101, 0.276, 0.561], ["In", 0.4643, 0.4565, 0.24], ["O", 0.9299, 0.0484, 0.124], ["Ga", 0.534, 0.707, 0.2825], ["O", 0.0638, 0.7787, 0.5334], ["O", 0.7964, 0.8719, 0.2163], ["O", 0.5049, 0.2643, 0.7101], ["In", 0.8739, 0.8902, 0.0485], ["In", 0.3355, 0.6151, 0.4561], ["O", 0.2893, 0.4336, 0.2108], ["Ga", 0.5367, 0.0706, 0.4604], ["Ga", 0.3197, 0.3592, 0.0525], ["O", 0.6255, 0.4248, 0.588], ["O", 0.5436, 0.6866, 0.7032], ["O", 0.2317, 0.2079, 0.3271], ["O", 0.1586, 0.202, 0.9979], ["In", 0.9239, 0.0088, 0.306], ["O", 0.2184, 0.7662, 0.096], ["O", 0.3562, 0.1014, 0.7927], ["In", 0.8829, 0.6313, 0.886], ["In", 0.5589, 0.0923, 0.7457], ["O", 0.8645, 0.8943, 0.4307], ["O", 0.333, 0.2122, 0.1337], ["O", 0.6061, 0.1591, 0.9103], ["O", 0.835, 0.5031, 0.7497], ["In", 0.2797, 0.9557, 0.7363], ["Ga", 0.351, 0.2576, 0.755], ["O", 0.4729, 0.3051, 0.331], ["O", 0.8493, 0.2978, 0.5782], ["O", 0.4508, 0.7049, 0.9529], ["O", 0.7849, 0.1505, 0.2988], ["O", 0.169, 0.9685, 0.4473], ["In", 0.2271, 0.6094, 0.1885], ["O", 0.6323, 0.9463, 0.4151], ["O", 0.3015, 0.6222, 0.6325], ["Ga", 0.1988, 0.39, 0.6005], ["O", 0.6973, 0.4302, 0.9789], ["In", 0.3124, 0.0942, 0.9769], ["O", 0.6963, 0.3322, 0.7782], ["O", 0.5562, 0.9407, 0.8463], ["In", 0.3984, 0.8351, 0.0692], ["O", 0.3474, 0.858, 0.6005], ["O", 0.7224, 0.1161, 0.6579], ["O", 0.9337, 0.6997, 0.321], ["In", 0.1292, 0.6817, 0.6699], ["O", 0.1907, 0.4482, 0.0157], ["In", 0.6299, 0.9538, 0.2312], ["O", 0.2044, 0.6943, 0.3549], ["O", 0.1844, 0.029, 0.1224], ["Ga", 0.0873, 0.9301, 0.581], ["O", 0.6153, 0.5462, 0.1807], ["O", 0.3348, 0.8899, 0.2452], ["In", 0.655, 0.5186, 0.7434], ["O", 0.2788, 0.9118, 0.915], ["O", 0.9754, 0.7404, 0.9991], ["O", 0.8623, 0.4679, 0.1656], ["O", 0.4882, 0.509, 0.4277], ["O", 0.6995, 0.644, 0.8907], ["O", 0.5029, 0.4982, 0.8381], ["O", 0.4046, 0.6288, 0.2386], ["O", 0.456, 0.7559, 0.4259], ["In", 0.9165, 0.5315, 0.3191], ["Ga", 0.1706, 0.178, 0.1676], ["O", 0.992, 0.4067, 0.4168], ["In", 0.3895, 0.6353, 0.79], ["Ga", 0.5814, 0.0253, 0.978], ["O", 0.1296, 0.8562, 0.7317], ["Ga", 0.6374, 0.2446, 0.3156], ["O", 0.053, 0.8792, 0.2708], ["O", 0.4639, 0.4272, 0.0572], ["O", 0.2472, 0.457, 0.4649], ["In", 0.0201, 0.4056, 0.0886], ["O", 0.8305, 0.5652, 0.4863], ["O", 0.515, 0.0056, 0.601], ["In", 0.1576, 0.3823, 0.3299], ["In", 0.5512, 0.3282, 0.9054], ["Ga", 0.1882, 0.8988, 0.199], ["O", 0.1525, 0.0651, 0.6497], ["O", 0.3269, 0.2671, 0.5784], ["In", 0.0107, 0.1298, 0.9511], ["O", 0.3744, 0.2766, 0.919], ["O", 0.73, 0.3748, 0.354]]}, "run_times": ["r²SCAN and HSE06 on the channel's crystal in our DFT code (4 atoms): 11 s on 16 vCPUs (Intel Xeon).", "melt, quench and vibrations of the glass with PET-MAD, 6 runs (125 atoms): 2,490 to 2,664 s each on 4 vCPUs (AMD EPYC).", "r²SCAN relaxation of the glass in our DFT code, 6 runs (125 atoms): 213 to 1,083 s each on 16 vCPUs (AMD EPYC, Intel Xeon).", "levels of the glass in our DFT code, once with HSE06 and twice with dielectric-dependent PBE0, 6 runs (125 atoms): 393 to 873 s each on 16 vCPUs (AMD EPYC, Intel Xeon).", "melt and quench of the insulator on the channel with PET-MAD, 10 runs (302 atoms): 682 to 2,170 s each on 16 vCPUs (AMD EPYC, Intel Xeon).", "r²SCAN relaxation of the stack in our DFT code, 10 runs (392 atoms): 520 to 2,095 s each on 16 vCPUs (AMD EPYC, Intel Xeon)."]}